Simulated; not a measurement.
{"formula": "Bi2TiO5", "space_group": "Cmc2_1", "property": "dielectric response", "method": {"name": "r²SCAN perturbation theory, at 0 K", "program": "dft", "known_error": "In our tests of r²SCAN on salts of Pb or Bi, without spin–orbit coupling, the static permittivity was typically 17% from the measured one and up to 68% (12 crystals), and no electronic permittivity under 10 was compared with a measurement."}, "notes": ["r²SCAN can greatly overstate the polar distortion of a salt of Pb or Bi, and the frequencies and the static permittivity may then be well off.", "The indices and the reflectance, at normal incidence, hold well below the gap and above the vibrations, and the polarisability is by Clausius and Mossotti's relation. A single permittivity is a mean over directions, and the single index and the reflectance follow from the mean electronic permittivity. The principal indices are listed lowest first, and the birefringence is their spread.", "Tensors have x along a and y in the plane of a and b, and a Born tensor is that of the atom at its site's listed position, with a row for each direction of the field. An element's sites are numbered in the structure's order.", "The listed frequencies are harmonic, at Γ and transverse, with each degenerate set given once. Stability away from Γ wasn't calculated.", "The static permittivity is for a cell that keeps its shape, so it leaves out any part from a piezoelectric strain.", "The remaining notes are on the crystal's structure and ground state.", "With spin–orbit coupling a gap in r²SCAN is usually too narrow, so it needn't be nearer the real one than the gap without."], "caution": "Some of these results are doubtful; see the notes after them.", "values": {"static_permittivity": 33.3, "electronic_permittivity": 5.09, "ionic_permittivity": 28.2, "refractive_index": 2.26, "principal_refractive_indices": [2.251, 2.253, 2.263], "birefringence": 0.012, "reflectance_below_the_gap": 0.149, "electronic_polarisability_Å3_per_formula_unit": 17.1, "static_permittivity_tensor": [[23.7, 0, 0], [0, 36.7, 0], [0, 0, 39.5]], "electronic_permittivity_tensor": [[5.12, 0, 0], [0, 5.07, 0], [0, 0, 5.07]], "born_charges_e": [{"site": "Bi", "mean": 4.46, "tensor": [[4.09, 1.0, -0.14], [0.58, 4.53, 0.4], [0.11, 0.44, 4.77]]}, {"site": "Ti", "mean": 4.59, "tensor": [[5.3, 0, 0], [0, 4.43, 0.63], [0, -0.03, 4.04]]}, {"site": "O1", "mean": -2.56, "tensor": [[-1.29, 0, 0], [0, -2.78, -1.78], [0, -1.65, -3.59]]}, {"site": "O2", "mean": -2.77, "tensor": [[-3.75, 1.89, 0.92], [1.64, -2.52, -0.01], [0.49, 0.36, -2.03]]}, {"site": "O3", "mean": -2.71, "tensor": [[-2.34, -0.38, 0.5], [-0.66, -2.83, 0.06], [0.42, -0.48, -2.96]]}], "infrared_active_frequencies_cm-1": [59, 59, 71, 97, 109, 113, 124, 131, 139, 154, 164, 202, 214, 228, 233, 245, 251, 290, 290, 323, 323, 382, 396, 413, 428, 446, 497, 518, 537, 664, 669, 746, 796, 863], "permittivity_that_each_adds": [6.19, 0.06, 5.36, 1.66, 1.62, 0.1, 1.41, 2.62, 2.09, 0.06, 0.01, 0.26, 0.75, 0.26, 0.3, 0.62, 0.01, 0.93, 0.57, 0.04, 0.0, 0.31, 0.08, 0.73, 0.46, 0.01, 0.5, 0.05, 0.0, 0.43, 0.38, 0.33, 0.02, 0.01], "other_optical_frequencies_cm-1": [63, 86, 104, 119, 157, 262, 284, 312, 439, 557, 687], "highest_polar_longitudinal_frequency_cm-1": 872}, "structure": {"cell": {"a": 15.939, "b": 5.596, "c": 5.562}, "sites": [["Bi", "8b", 0.1693, 0.2063, 0], ["Ti", "4a", 0, 0.3087, 0.4531], ["O", "4a", 0, 0.4205, 0.7658], ["O", "8b", 0.094, 0.1467, 0.3856], ["O", "8b", 0.2458, 0.0297, 0.7122]], "relaxed_in": "r²SCAN", "starting_structure": "a calculated one from the Materials Project"}, "ground_state": {"method": "r²SCAN", "program": "dft", "energy_above_hull_meV_per_atom": 14, "magnetic_order": "none"}, "notes_on_the_results": {"notes": ["The k-mesh may be coarse for the vibrations. It wasn't refined further, since a small error in their forces would change the static permittivity by under 4%.", "Of the 28.2 that the ions add to the mean permittivity, 6.19 comes from the vibration at 59 cm⁻¹ (kinetic energy 88% Bi), 5.36 from that at 71 cm⁻¹ (44% Bi, 28% O and 28% Ti) and 2.62 from that at 131 cm⁻¹ (52% Bi, 37% O and 12% Ti). The polar vibrations' mean frequency, weighted by what each adds and taken over inverse squares, is 89 cm⁻¹.", "The lowest optical vibration's kinetic energy is 88% Bi, and the highest one's 98% O.", "The remaining notes are on the crystal's structure and ground state.", "Only estimates put some other structures of this formula higher, so one may still be lower. They rest partly on a stored DFT result in the DFT code's r²SCAN+rVV10, shifted by a fit to the scale of the DFT code's r²SCAN, and partly on a structure that a learned potential relaxed, and DFT didn't.", "Without spin–orbit coupling, a wide gap in r²SCAN of an oxide of Bi is typically within about 10% of the measured edge of absorption."]}, "run_times": {"this_property": ["r²SCAN DFPT Γ-point phonons, permittivity and Born charges with their ground state (16 atoms, 36 k-points, further k-points of its own for the field's response): 47 s on 16 vCPUs (AMD EPYC)."]}}